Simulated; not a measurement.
{"formula": "Rb2CaNiBr6", "space_group": "Fm-3m", "property": "refractive index and optical absorption", "method": {"name": "r²SCAN+U+rVV10 by independent particles, moved to HSE06's gap, without excitons, local fields, phonons or spin–orbit coupling", "program": "dft", "known_error": "We have no test on magnets, and in our tests on 54 other crystals with direct gaps over 1.2 eV, it missed the refractive index measured below the gap by 3% on average."}, "notes": ["In a magnet one shift for all transitions is crude, and those within an ion's own shell, which colour many such crystals, are missing. Its magnetic order, with its orbitals, has less symmetry than the given structure, and so adds to any difference between polarisations. Domains, or warmth, would average that part out.", "The onsets share the error of HSE06's gap. In our tests on 44 magnetic insulators of 3d metals, HSE06 missed the measured gap, mostly an edge of absorption, by 0.7 eV on average, and was usually too wide.", "The remaining notes are on the crystal's structure and ground state.", "In our tests on five chlorides and bromides, the gap in r²SCAN with a U was up to 1.5 eV too narrow.", "r²SCAN+U+rVV10 can choose the wrong magnetic order, or give one to a crystal that really has none."], "caution": "Some of these results are doubtful; see the notes after them.", "values": {"refractive_index_at_long_wavelengths": 1.81, "electronic_permittivity": 3.26, "refractive_index_at_589_nm": 1.85, "abbe_number": 25, "onset_of_direct_absorption_at_1_per_μm_eV": 3.7, "onset_above_band_gap_eV": 0.25, "onset_of_direct_absorption_at_10_per_μm_eV": 3.92, "direct_absorption_at_589_nm_per_μm": 0, "efficiency_of_an_ideal_solar_cell_0.5_μm_thick_by_direct_absorption_percent": 0.6}, "structure": {"cell": {"a": 10.741}, "sites": [["Rb", "8c", 0.25, 0.25, 0.25], ["Ca", "4a", 0, 0, 0], ["Ni", "4b", 0.5, 0.5, 0.5], ["Br", "24e", 0.2623, 0, 0]], "relaxed_in": "r²SCAN+U+rVV10 (U = 2.4 eV on Ni)", "starting_structure": "a calculated one from the Alexandria database"}, "ground_state": {"method": "r²SCAN+U+rVV10", "program": "dft", "energy_above_hull_meV_per_atom": 46, "magnetic_order": "antiferromagnetic"}, "notes_on_the_results": {"notes": ["Every transition is moved up by 0.92 eV, which makes the least direct gap 3.49 eV, as in HSE06. The band gap in HSE06 is 3.45 eV, and without phonons nothing is absorbed between the two.", "The transition across r²SCAN+U+rVV10's least direct gap is forbidden or nearly so: its Kane energy 2|p|²/m is under 0.01 eV. The first transition at that point whose mean Kane energy is 1 eV or more lies 2.60 eV higher.", "The polarisations' onsets lie close together: their spread, from where one reaches 1 per μm to where all do, is 0.05 eV.", "Up to 10 eV, the mean ε₂, smoothed by 0.1 eV, has peaks of 1.5 at 4.1 eV, 2.0 at 6.1 eV, 3.9 at 7.1 eV and 6.9 at 9.0 eV.", "The order of its spins splits polarisations that the given structure makes alike, so the spread of the onsets is unsure, and the birefringence may owe something to that order."]}, "run_times": {"this_property": ["HSE06 single point with band energies (20 atoms, 16 k-points, bands at 3 k-points, spin-polarised): 88 s on 16 vCPUs (Intel Xeon).", "r²SCAN+U+rVV10 single point with independent-particle optics (20 atoms, 64 k-points, 216 bands, k·p interpolation between the k-points, spin-polarised): 89 s on 16 vCPUs (Intel Xeon).", "r²SCAN+U+rVV10 single point with independent-particle optics (20 atoms, 64 k-points, 1 k-point for the optics, 65 empty bands, spin-polarised): 42 s on 16 vCPUs (AMD EPYC).", "Together these used 58 vCPU-minutes."]}}